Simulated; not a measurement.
{"material": "amorphous SiO₂/largely crystalline HfO₂ with an oxide layer of 50% Sm and 50% Ti", "family": "dipole layers between amorphous silica and largely crystalline hafnia", "design": {"dopant": "Ti", "codopant": "Sm", "share": 50}, "added_cations_1e14_per_cm2": {"Sm": 3.63, "Ti": 3.63}, "method": "Learned potentials made this structure. NEP89 quenched the two films, and PET-MAD relaxed them, and then, with every mass set to 25 u, melted the middle of the stack at 5000 K, held it at 3200 K for 4.5 ps, cooled it to 1400 K in 9 ps and then to 100 K, and relaxed it. r²SCAN in our DFT code at 500 eV (PAW, Γ point, dipole correction) then relaxed it for up to 12 steps, towards 0.12 eV/Å. Atoms tagged 0 stayed where the potentials put them, and those tagged 2 moved as one body. The undoped stacks' and crystalline oxides' values were calculated beforehand in our DFT code, with the same PAW files. A threshold shift is the vacuum step of a blank, which is the same stack with a layer of HfO₂, less this stack's. The learned potential is poor for open 4f shells, so it melted Y in place of Sm, and only the DFT relaxation tells the two apart. There Sm is trivalent, with its 4f electrons held in the core, so their levels are left out of the gap.", "check_against_measurements": "This method missed its check: for six elements, differences between mean shifts were 0.32 V off, where 0.25 was allowed and predicting no change gives 0.44. That supports a large change's direction, and not its size. The other quantities are unchecked. No measured shift was compared for Sm. Measured with Ti alone, in other stacks: about +0.25 V for 1 nm of its oxide (Maeng et al., Applied Physics Letters 96, 082905, 2010).", "limits": "There is no silicon channel, gate metal or fixed charge, and the layer was put at the interface by hand. The potentials have no explicit long-range electrostatics. PET-MAD's energies favour large dipoles more than r²SCAN's do, so it probably exaggerates differences between layers. The slab's free faces can set its gap. The melt's height is fixed by an assumed volume for each oxide, which the added thickness mostly repeats.", "note": "This is one small glass. Its step scatters from glass to glass by 0.6 to 1.2 V, depending on the layer, so only the mean of many is a prediction. A state's shares are as our DFT code divides it among the atoms, and another division would give other shares.", "caution": "Some of these results are doubtful; see the notes after them.", "zero_of_the_shifts": "The blank only adds HfO₂ to HfO₂, which should shift nothing, yet its vacuum step lies 0.26 ± 0.05 V from that of the stack with no layer, for an unknown cause. So the zero of these shifts is unsure by about that much, and those from the blank were mostly more negative than the measured ones. This layer's mean shift is negative from the blank and positive from the stack with no layer, so the calculation doesn't show which way it moves a threshold.", "threshold_shift_of_all_cells_V": {"mean": -0.202, "standard_error": 0.065, "cells": 126, "mean_from_the_stack_with_no_layer": 0.062}, "r2SCAN": {"vacuum_step_hafnia_less_silica_eV": -1.759, "slab_gap_eV": 3.235, "highest_filled_state_shares": {"Si": 0.0, "O": 0.94, "Hf": 0.05, "Sm": 0.0, "Ti": 0.01}, "lowest_empty_state_shares": {"Si": 0.01, "O": 0.2, "Hf": 0.02, "Sm": 0.01, "Ti": 0.77}, "threshold_shift_V": -0.263, "largest_force_left_eV_per_angstrom": 0.119, "dopants": {"Sm": {"effective_coordination_number": 3.98, "oxygen_bond_angstrom": 2.232, "share_of_its_oxygens_on_Si": 0.53, "share_of_its_oxygens_on_Hf": 0.4}, "Ti": {"effective_coordination_number": 4.59, "oxygen_bond_angstrom": 1.897, "share_of_its_oxygens_on_Si": 0.24, "share_of_its_oxygens_on_Hf": 0.76}}, "Si_O_Si_bridges": 41, "oxygens_on_one_Si": 14, "O_O_bonds": 0}, "structure_from_the_learned_potentials": {"cell_angstrom": [10.5, 10.5, 29.0], "elements": "Si O Si O Si O Si Si O O O Si O Si O O O Si O O O O Si O Si O O O O Si O O O O O O Si Si Si Si Si O O O O O Si O O O O O O O O O Si O O O Si Si O O O Si O Si O O Si Si O O Hf Hf O O Hf O Hf O O O O Hf Hf O Hf O Hf O O Hf O O O O O Hf O Hf O O O O Hf O O O O Hf O O Hf O O Hf Hf O O Hf O Hf Hf O Hf O O O Hf O O O Hf O O O O O O Hf Hf O O O Sm O O O O Ti Sm O O O O Ti Sm Sm Ti O O Ti O O", "tags": "0101000011111101111111011001100100101110100001111000001000010100110100101212211221211221122211122111212111112212111122111222121212212212221212221111111111111111111111", "positions_angstrom": [[3.743, 9.258, 7.187], [4.716, 3.363, 10.952], [0.996, 9.025, 6.345], [2.517, 2.216, 10.067], [5.669, 6.847, 7.353], [3.729, 0.395, 7.4], [1.188, 6.043, 6.026], [9.689, 3.949, 5.794], [6.989, 9.6, 11.978], [3.706, 7.916, 12.677], [8.158, 4.117, 12.501], [8.696, 1.298, 9.258], [1.577, 7.139, 9.849], [1.861, 5.578, 10.216], [6.398, 7.084, 8.778], [9.392, 6.397, 12.412], [2.691, 2.639, 15.167], [7.917, 5.703, 12.286], [0.443, 4.794, 9.858], [9.603, 9.027, 12.305], [6.857, 6.357, 13.283], [0.849, 1.389, 13.821], [3.985, 4.706, 6.147], [6.581, 2.092, 12.222], [1.83, 1.284, 15.161], [5.349, 4.508, 5.222], [6.988, 3.467, 7.055], [8.522, 2.613, 10.25], [2.817, 0.023, 14.945], [10.188, 5.199, 8.46], [9.614, 4.097, 7.422], [8.948, 0.116, 10.321], [8.946, 6.193, 8.745], [3.477, 3.138, 6.386], [2.266, 5.668, 11.804], [4.702, 2.614, 8.467], [5.002, 2.525, 12.29], [10.012, 7.702, 13.165], [3.718, 3.225, 9.68], [4.295, 1.884, 7.083], [8.072, 2.666, 11.828], [2.595, 9.152, 6.038], [4.532, 5.652, 7.398], [8.241, 4.316, 5.089], [0.747, 9.041, 7.956], [3.041, 4.714, 9.48], [2.55, 6.826, 12.931], [8.295, 8.203, 10.164], [9.181, 0.166, 14.741], [8.18, 1.117, 6.051], [0.695, 7.567, 5.679], [9.844, 1.242, 8.06], [0.072, 10.287, 5.857], [0.232, 5.026, 5.208], [1.647, 9.714, 10.425], [2.716, 5.594, 5.622], [6.854, 4.629, 5.904], [5.634, 1.477, 6.27], [7.288, 1.22, 8.462], [4.098, 1.123, 12.342], [9.772, 1.103, 6.409], [8.401, 9.385, 11.244], [5.046, 8.304, 6.85], [3.22, 8.6, 8.58], [7.353, 5.808, 10.78], [7.748, 6.819, 9.602], [6.85, 6.189, 6.414], [1.734, 8.638, 9.235], [0.929, 5.877, 7.637], [10.278, 2.436, 5.61], [9.675, 1.504, 14.091], [7.044, 1.832, 6.966], [7.011, 1.326, 19.803], [3.096, 3.02, 21.898], [2.643, 6.864, 16.464], [1.848, 6.512, 23.484], [5.951, 4.767, 23.908], [1.864, 8.452, 19.928], [8.205, 10.002, 19.694], [0.701, 4.763, 23.911], [1.848, 3.015, 23.484], [4.274, 1.158, 20.34], [8.346, 3.014, 21.899], [3.896, 6.368, 18.02], [7.244, 10.359, 17.888], [9.76, 8.263, 22.38], [7.098, 3.015, 23.485], [4.358, 8.238, 20.248], [3.079, 2.68, 19.761], [0.704, 8.263, 23.905], [4.51, 8.267, 22.38], [5.625, 10.016, 22.095], [4.838, 4.697, 16.131], [3.067, 6.731, 19.84], [9.258, 2.764, 15.032], [0.703, 1.265, 23.907], [8.345, 6.518, 21.898], [9.61, 1.337, 20.203], [7.075, 8.457, 19.918], [4.054, 9.685, 16.235], [3.144, 4.768, 23.857], [8.017, 6.726, 19.84], [0.374, 6.511, 22.095], [6.442, 5.77, 19.22], [2.61, 8.787, 17.511], [9.629, 8.291, 20.274], [3.383, 9.912, 19.612], [7.332, 7.652, 16.236], [0.376, 3.015, 22.094], [3.094, 10.014, 21.897], [9.398, 7.723, 14.652], [9.761, 4.763, 22.381], [1.303, 3.224, 18.783], [6.876, 3.407, 18.341], [5.162, 4.671, 18.254], [1.0, 1.173, 16.515], [8.395, 1.268, 23.856], [1.847, 10.013, 23.482], [9.051, 6.535, 16.24], [1.958, 0.879, 19.403], [4.614, 0.099, 17.944], [9.761, 1.266, 22.381], [5.952, 1.265, 23.91], [7.096, 6.516, 23.483], [8.328, 2.989, 19.76], [3.145, 8.265, 23.855], [0.383, 8.134, 18.584], [3.144, 1.267, 23.85], [5.634, 9.918, 14.947], [8.392, 4.766, 23.853], [4.51, 4.766, 22.381], [9.157, 4.784, 20.19], [8.396, 8.266, 23.857], [8.344, 10.017, 21.899], [0.282, 1.274, 18.354], [5.624, 3.016, 22.096], [3.095, 6.516, 21.898], [5.953, 8.268, 23.907], [4.402, 2.765, 18.28], [0.372, 10.014, 22.095], [4.216, 7.789, 15.635], [4.512, 1.265, 22.379], [7.098, 10.015, 23.486], [5.624, 6.517, 22.093], [9.198, 1.748, 12.564], [7.622, 4.992, 15.916], [1.905, 0.922, 11.535], [9.931, 9.924, 18.267], [2.926, 5.913, 14.327], [2.201, 4.845, 16.572], [9.853, 4.698, 16.906], [8.215, 3.278, 16.438], [5.985, 6.406, 15.156], [9.113, 7.068, 18.175], [0.638, 7.186, 16.665], [9.204, 2.486, 17.947], [6.923, 1.894, 16.394], [6.169, 1.422, 18.098], [5.08, 9.62, 12.85], [7.64, 9.8, 15.831], [3.568, 4.166, 14.924], [1.28, 6.132, 18.988], [1.138, 7.58, 13.267], [0.889, 4.729, 17.806], [3.919, 4.697, 20.062], [4.615, 3.52, 13.55]]}, "structure_after_r2SCAN": {"cell_angstrom": [10.5, 10.5, 29.0], "elements": "Si O Si O Si O Si Si O O O Si O Si O O O Si O O O O Si O Si O O O O Si O O O O O O Si Si Si Si Si O O O O O Si O O O O O O O O O Si O O O Si Si O O O Si O Si O O Si Si O O Hf Hf O O Hf O Hf O O O O Hf Hf O Hf O Hf O O Hf O O O O O Hf O Hf O O O O Hf O O O O Hf O O Hf O O Hf Hf O O Hf O Hf Hf O Hf O O O Hf O O O Hf O O O O O O Hf Hf O O O Sm O O O O Ti Sm O O O O Ti Sm Sm Ti O O Ti O O", "tags": "0101000011111101111111011001100100101110100001111000001000010100110100101212211221211221122211122111212111112212111122111222121212212212221212221111111111111111111111", "positions_angstrom": [[3.743, 9.258, 7.187], [4.743, 3.357, 10.923], [0.996, 9.025, 6.345], [2.517, 2.254, 9.988], [5.669, 6.847, 7.353], [3.729, 0.395, 7.4], [1.188, 6.043, 6.026], [9.689, 3.949, 5.794], [7.181, 9.611, 12.19], [3.9, 7.531, 12.722], [8.378, 3.993, 12.491], [8.704, 1.215, 9.25], [1.605, 7.104, 9.861], [1.872, 5.533, 10.192], [6.398, 7.084, 8.778], [9.603, 6.264, 12.209], [3.056, 2.162, 15.181], [8.129, 5.56, 12.166], [0.448, 4.766, 9.838], [9.774, 8.892, 12.238], [7.132, 6.294, 13.16], [0.979, 1.347, 13.83], [3.985, 4.706, 6.147], [6.653, 2.063, 12.167], [1.982, 0.968, 15.097], [5.349, 4.508, 5.222], [6.988, 3.467, 7.055], [8.627, 2.502, 10.265], [2.807, -0.38, 14.772], [10.188, 5.199, 8.46], [9.614, 4.097, 7.422], [8.946, -0.023, 10.257], [8.946, 6.193, 8.745], [3.477, 3.138, 6.386], [2.277, 5.481, 11.777], [4.702, 2.614, 8.467], [5.065, 2.473, 12.223], [10.164, 7.535, 13.07], [3.738, 3.248, 9.656], [4.295, 1.884, 7.083], [8.184, 2.544, 11.837], [2.595, 9.152, 6.038], [4.532, 5.652, 7.398], [8.241, 4.316, 5.089], [0.747, 9.041, 7.956], [3.069, 4.727, 9.424], [2.642, 6.562, 12.951], [8.168, 8.079, 10.319], [9.464, -0.088, 14.688], [8.18, 1.117, 6.051], [0.695, 7.567, 5.679], [9.844, 1.242, 8.06], [0.072, 10.287, 5.857], [0.232, 5.026, 5.208], [1.663, 9.657, 10.429], [2.716, 5.594, 5.622], [6.854, 4.629, 5.904], [5.634, 1.477, 6.27], [7.288, 1.22, 8.462], [4.14, 1.097, 12.258], [9.772, 1.103, 6.409], [8.485, 9.299, 11.306], [5.046, 8.304, 6.85], [3.22, 8.6, 8.58], [7.436, 5.583, 10.702], [7.722, 6.729, 9.616], [6.85, 6.189, 6.414], [1.733, 8.6, 9.23], [0.929, 5.877, 7.637], [10.278, 2.436, 5.61], [9.805, 1.308, 14.072], [7.044, 1.832, 6.966], [7.205, 0.942, 19.698], [3.308, 2.614, 21.802], [2.686, 6.469, 16.436], [2.059, 6.106, 23.388], [6.162, 4.36, 23.812], [2.021, 8.036, 19.863], [8.374, 9.603, 19.594], [0.912, 4.357, 23.814], [2.059, 2.608, 23.388], [4.475, 0.745, 20.241], [8.557, 2.607, 21.802], [4.026, 5.961, 17.954], [7.394, 9.937, 17.804], [9.971, 7.856, 22.284], [7.309, 2.608, 23.389], [4.526, 7.824, 20.138], [3.289, 2.273, 19.678], [0.915, 7.857, 23.808], [4.721, 7.86, 22.284], [5.836, 9.61, 21.998], [4.909, 4.343, 16.099], [3.211, 6.347, 19.764], [9.321, 2.529, 15.004], [0.914, 0.858, 23.811], [8.556, 6.111, 21.802], [9.796, 0.955, 20.124], [7.266, 8.056, 19.882], [4.047, 9.343, 16.138], [3.355, 4.362, 23.76], [8.222, 6.345, 19.744], [0.585, 6.105, 21.998], [6.653, 5.354, 19.168], [2.636, 8.442, 17.477], [9.829, 7.896, 20.177], [3.547, 9.509, 19.52], [7.4, 7.306, 16.106], [0.587, 2.608, 21.998], [3.306, 9.608, 21.8], [9.482, 7.474, 14.529], [9.972, 4.356, 22.285], [1.488, 2.849, 18.771], [7.087, 3.036, 18.217], [5.328, 4.315, 18.195], [1.197, 0.886, 16.476], [8.606, 0.862, 23.76], [2.058, 9.607, 23.385], [9.124, 6.248, 16.117], [2.151, 0.492, 19.321], [4.739, -0.308, 17.832], [9.972, 0.859, 22.284], [6.164, 0.858, 23.814], [7.308, 6.109, 23.387], [8.515, 2.604, 19.666], [3.356, 7.858, 23.759], [0.552, 7.808, 18.452], [3.356, 0.86, 23.753], [5.605, 9.615, 14.865], [8.603, 4.36, 23.757], [4.721, 4.36, 22.285], [9.399, 4.386, 20.079], [8.607, 7.859, 23.76], [8.556, 9.61, 21.803], [0.467, 0.91, 18.31], [5.835, 2.609, 22.0], [3.306, 6.109, 21.802], [6.164, 7.861, 23.811], [4.608, 2.392, 18.206], [0.583, 9.607, 21.998], [4.235, 7.454, 15.643], [4.724, 0.858, 22.282], [7.31, 9.609, 23.389], [5.835, 6.11, 21.997], [9.288, 1.562, 12.548], [7.684, 4.666, 15.848], [1.809, 0.97, 11.488], [10.098, 9.584, 18.183], [2.938, 5.604, 14.329], [2.226, 4.42, 16.48], [9.903, 4.415, 16.862], [8.303, 3.007, 16.44], [5.996, 6.089, 14.937], [9.232, 6.782, 18.046], [0.724, 6.913, 16.501], [9.433, 2.168, 17.878], [7.074, 1.486, 16.318], [6.337, 1.007, 17.991], [5.069, 9.476, 12.72], [7.74, 9.507, 15.616], [3.631, 3.83, 14.946], [1.457, 5.784, 18.753], [1.283, 7.42, 13.241], [0.946, 4.292, 17.764], [4.123, 4.3, 19.989], [4.72, 3.452, 13.502]]}, "notes_on_the_results": {"known_limit": "Where our DFT code holds a lanthanide's 4f shell in the core, it uses pslibrary's PAW files with an added f projector. That projector was set by agreement with VASP, so a repeat in VASP isn't wholly independent. "}, "run_times": ["melt and quench of 2 cells with the learned potential PET-MAD, 64 runs (166 atoms): 2,433 to 7,972 s each on 4 vCPUs (AMD EPYC, Intel Xeon).", "r²SCAN relaxation in our DFT code, 128 runs (166 atoms): 126 to 1,040 s each on 16 vCPUs (AMD EPYC, Intel Xeon).", "HSE06 single point in our DFT code, 4 runs (166 atoms): 474 to 921 s each on 16 vCPUs (AMD EPYC)."]}